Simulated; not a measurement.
{"what": "the Si 2p and O 1s XPS lines at a defect", "defect": "a vacancy of O", "place": "3.0 Å into the amorphous SiO₂ from interface 1, the Si face, (0001), of 4H-SiC under nitrided SiO₂", "stack": "nitrided SiO₂ on the polar faces of 4H-SiC", "series": ["XPS lines: the O vacancy in a stack of nitrided SiO₂ on the polar faces of 4H-SiC, by its depth at interface 1, the Si face, (0001), of 4H-SiC under nitrided SiO₂"], "model": "The clean cell has 283 atoms and is 11.1 × 11.1 Å in the plane. It repeats 15 Å of 4H-SiC and 12 Å of amorphous SiO₂, with no vacuum. In the plane the 4H-SiC has r²SCAN's lattice constant (a = 3.078 Å). The film is one small, fully bonded network of about 2.3 g/cm³, which stands in for the glass. It has five N atoms near interface 1, but its band edges and permittivity are taken as the pure oxide's. Interface 1 has six Si–O and five Si–N bonds to the film, with one C adatom on three Si. Interface 2 has three C–Si and three C–O bonds to the film, with eight threefold N atoms in place of C. The cell is one of 48 networks that were annealed by switching bonds under a model of springs, with three H atoms on chosen sorts of site. The learned potential PET-MAD relaxed the lowest, and r²SCAN chose among eight for a low energy, a clean gap, a small field in the channel and a usual density. The cell was aged until 47 anneals and pushes with PET-MAD proposed nothing that r²SCAN put 0.01 eV lower. r²SCAN then relaxed its atoms and its period. A real interface has many local structures, and this is only one.", "method": "XPS binding energies by ΔSCF in VASP 6.6.1, with plane waves to 420 eV and PAW potentials, in the screened hybrid HSE06, the meta-GGA r²SCAN and the GGA PBEsol, each self-consistent. A binding energy is the total energy with one core electron taken from one atom, less the ground state's, with the atoms held. The valence electrons relax about the hole. The hole is spherical and has no spin, and the other core electrons are frozen, so there are no multiplets, spin–orbit splittings, satellites or widths. The structures were relaxed beforehand in our DFT code's HSE06. The runs have the one k-point (¼, ¼, ¼). The electron leaves the cell, and the hole's periodic images are removed by this study's own solution of Komsa and Pasquarello's model, with the layers' calculated optical permittivities. That leaves a lone hole at its nearest interface, with the thick layer on each side going on for ever, and with any layer of under 8.5 Å between them as it is. No layer has free carriers. The defect has the lowest form that a search found near its site, from starts that were built by rule or proposed by learned potentials. It's named as it was built, and its bonds show what it became. Only a few of the added and near atoms have a hole. Most near ones were picked for a bond to an added atom or for the largest change of their potential in our DFT code, so they aren't typical. Each charge has the spin that a search for lower electronic states found in our DFT code, and keeps it with the hole. Of the charges that stayed at the defect, those given are up to three that HSE06 has lowest as the Fermi level crosses the gap of 4H-SiC, with the one at its top, and the neutral one of a bare O vacancy. None under −4 was tried, and those over +4 only for some impurities and added protons. The defect's own images are removed by that model too, with static permittivities, and its cell is lined up with the clean stack at the far atoms. The PAW files are C, H, N, O and Si_GW. VASP's warning from BRMIX comes once, as a charged cell's run starts from neutral atoms' densities, and is harmless there. Where mixing didn't settle, a run went on by direct minimisation, and any error from FEXCP is that first try's.", "known_errors": "Against measurements, this study's HSE06 values (r²SCAN's at metals) were off on average by 0.32 eV (28.4%) in 55 shifts of atoms at interfaces or defects (with the right sign in 50 of the 51 of 0.3 eV or more), 0.33 eV (12.1%) in 16 shifts between layers (with the right sign in 16 of the 16 of 0.3 eV or more) and 0.42 eV (42% of a typical shift of 1 eV) in 38 lines counted from another element's or from a metal's Fermi level. Our marks are 25% with nine right signs in ten for each of the first two groups, and 0.5 eV for the third. By those, the first misses. Without GeO₂'s values, whose miss led us to change Ge's PAW file, the first group was 0.29 eV (26.6%) off, and the first misses. 49 more measured values have no calculated one. A measured peak's assignment to a bonding is itself often inferred, and some were measured on another shell, as Ga's and Ge's 3d. Of the shifts in the first two groups, Si's 36 were 0.20 eV (10.8%) off; O's 12 were 0.50 eV (32.1%) off. As a test of the frozen core, HSE06's shifts between gas molecules were set against all-electron ΔSCF in PySCF: Si 2p was, on average over 5 shifts, 0.26 eV (12%) too large; O 1s was, on average over 15 shifts, 0.02 eV (1%) off. In r²SCAN, a cell of twice the area moved six shifts in three clean stacks by up to 0.04 eV (4% of a shift of 1 eV), and a 4 × 4 mesh of k-points by up to 0.01. A shift between two layers includes this model's interface dipole. Its error can only be judged from the band offsets, which have the functional's own error too. Over this study's defects the size checks average 0.02, 0.03 and 0.07 eV at charges 0, ±1 and ±2 (about 9, 3 and 6% of the initial-state changes), though far-reaching forms have none. At ±3 and ±4, where few have one, the correction for the defect's images averages 0.4 eV (25%). No higher charge has one, so those are the least sure. ", "notes": ["No value is given where a run didn't converge or gave no result. That is so in HSE06 for Si211 in charge +2.", "No value is given where the hole pulls an empty level under the filled ones, and draws electrons into it, which sudden photoemission need not do. That is so in r²SCAN and PBEsol for Si211 in charge +2."], "conventions": "A shift is positive where the binding energy is higher, and counts from a layer's mean line in the clean stack: Si 2p from that of the 4H-SiC and O 1s from that of the amorphous SiO₂. A mean line is that of the layer's regular inner atoms, with their mean initial state and the mean screening of up to three of them. A shift's initial-state part is that of the core's Kohn–Sham level in the ground state, and its final-state part is the rest, which comes from how the hole is screened. Each binding energy is calculated as a difference from the same line in a gas, and put on an absolute scale by the measured Si 2p at 107.3 eV in SiH₄ (as given in Ozaki, arXiv:1607.05544, 2016) and O 1s at 539.9 eV in H₂O (as given in Huang, J. Chem. Theory Comput., 20, 7990, 2024). A shift uses no measured value. The valence edge of 4H-SiC is its bulk's, at the layer's middle in the clean stack, in each functional's own bands, and a crystal's includes spin–orbit coupling. Its distance from this cell's last filled level is our DFT code's, with r²SCAN's for PBEsol. A measurement from the Fermi level is higher by that level's height over the edge. An IAO charge is an atom's charge in our DFT code's intrinsic atomic orbitals, in HSE06, without the hole. Atoms keep their numbers in the clean stack. A depth counts from the plane that divides two layers, which an interface's own atoms can lie on either side of. Interface 1 is the Si face, (0001), of 4H-SiC under nitrided SiO₂. Interface 2 is the C face, (000-1), of 4H-SiC under nitrided SiO₂. Added atoms follow the last. A change is an atom's binding energy with the defect, less its own in the clean stack. Places in Å count from the defect's centre, with z across the layers. A size check is what a cell of twice the area, relaxed again, would add to a line's initial-state part, going by the potential at that atom in our DFT code's HSE06. The values don't include it.", "mean_lines_of_the_clean_stack": [{"line": "Si 2p", "layer": "4H-SiC", "inner_atoms": 60, "of_which_a_hole_counts_in_the_mean": 1, "shift_eV": "the zero", "Si 2p binding energy from the valence edge of 4H-SiC, eV": {"HSE06": 99.23, "r²SCAN": 99.57, "PBEsol": 99.78}, "standard_deviation_of_their_initial_state_shifts_in_PBEsol_eV": 0.13, "slope_of_the_layer's_initial_state_shifts_along_z_in_PBEsol_eV_per_nm": -0.12, "part of the line that is screening by the other layers, in the continuum model, eV": 0.04}, {"line": "Si 2p", "layer": "amorphous SiO₂", "inner_atoms": 17, "of_which_a_hole_counts_in_the_mean": 3, "shift_eV": {"HSE06": 2.66, "r²SCAN": 2.72, "PBEsol": 2.51}, "Si 2p binding energy from the valence edge of 4H-SiC, eV": {"HSE06": 101.89, "r²SCAN": 102.29, "PBEsol": 102.29}, "standard_deviation_of_their_initial_state_shifts_in_PBEsol_eV": 0.18, "slope_of_the_layer's_initial_state_shifts_along_z_in_PBEsol_eV_per_nm": -0.11, "part of the line that is screening by the other layers, in the continuum model, eV": -0.16}, {"line": "O 1s", "layer": "amorphous SiO₂", "inner_atoms": 40, "of_which_a_hole_counts_in_the_mean": 3, "shift_eV": "the zero", "O 1s binding energy from the valence edge of 4H-SiC, eV": {"HSE06": 530.86, "r²SCAN": 531.33, "PBEsol": 531.56}, "standard_deviation_of_their_initial_state_shifts_in_PBEsol_eV": 0.13, "slope_of_the_layer's_initial_state_shifts_along_z_in_PBEsol_eV_per_nm": -0.11, "part of the line that is screening by the other layers, in the continuum model, eV": -0.16}], "the_same_atoms_in_the_clean_stack": [{"atom": "Si211", "place": "2.5 Å into the amorphous SiO₂ from interface 1", "bonds_angstrom": {"O278": 1.632, "O234": 1.643, "O282": 1.644, "N189": 1.749}, "iao_charge": 1.72, "Si 2p shift, eV": {"HSE06": 2.21, "r²SCAN": 2.25, "PBEsol": 2.05}, "parts_of_PBEsol's_shift_eV": {"initial_state": 1.02, "final_state": 1.03}}, {"atom": "Si205", "place": "2.0 Å into the amorphous SiO₂ from interface 1", "bonds_angstrom": {"O273": 1.617, "O278": 1.631, "N186": 1.731, "N185": 1.741}, "iao_charge": 1.65, "Si 2p shift, eV": {"HSE06": 1.82, "r²SCAN": 1.87, "PBEsol": 1.68}, "parts_of_PBEsol's_shift_eV": {"initial_state": 0.77, "final_state": 0.91}}, {"atom": "O251", "place": "0.9 Å into the amorphous SiO₂ from interface 1", "bonds_angstrom": {"Si199": 1.645, "Si180": 1.663}, "bond_angles_degrees": [123], "iao_charge": -0.9, "O 1s shift, eV": {"HSE06": -0.65, "r²SCAN": -0.64, "PBEsol": -0.66}, "parts_of_PBEsol's_shift_eV": {"initial_state": 0.14, "final_state": -0.8}}], "with_the_defect": [{"charge": "+2", "net_spin_moment_mu_B": 0, "Fermi levels at which our DFT code's HSE06 has it lowest of the charges that stayed at the defect, in eV over the valence edge of 4H-SiC where that layer comes nearest, in a gap of 3.13 eV": [0.0], "place": "3.0 Å into the amorphous SiO₂ from interface 1", "new_bonds_angstrom": {"Si205–O251": 1.82}, "atoms_with_a_hole": [{"atom": "Si211", "which": "1.8 Å from the defect's centre", "place": "2.4 Å into the amorphous SiO₂ from interface 1", "bonds_angstrom": {"O234": 1.584, "O282": 1.585, "N189": 1.668}, "bond_angles_degrees": [111, 120, 129], "iao_charge": 1.75, "size_check_eV": 0.1}, {"atom": "Si205", "which": "2.4 Å from the defect's centre", "place": "1.6 Å into the amorphous SiO₂ from interface 1", "bonds_angstrom": {"O273": 1.611, "N186": 1.711, "N185": 1.734, "O251": 1.817}, "iao_charge": 1.65, "Si 2p shift, eV": {"HSE06": 3.8, "r²SCAN": 3.79, "PBEsol": 3.46}, "parts_of_PBEsol's_shift_eV": {"initial_state": 2.74, "final_state": 0.72}, "change_eV": {"HSE06": 1.98, "r²SCAN": 1.93, "PBEsol": 1.78}, "parts_of_PBEsol's_change_eV": {"initial_state": 1.97, "final_state": -0.19}, "size_check_eV": 0.07}, {"atom": "O251", "which": "4.2 Å from the defect's centre", "place": "1.0 Å into the amorphous SiO₂ from interface 1", "bonds_angstrom": {"Si205": 1.817, "Si180": 1.83, "Si199": 1.861}, "bond_angles_degrees": [108, 110, 142], "iao_charge": -0.81, "O 1s shift, eV": {"HSE06": 2.02, "r²SCAN": 1.99, "PBEsol": 1.8}, "parts_of_PBEsol's_shift_eV": {"initial_state": 3.02, "final_state": -1.22}, "change_eV": {"HSE06": 2.67, "r²SCAN": 2.63, "PBEsol": 2.46}, "parts_of_PBEsol's_change_eV": {"initial_state": 2.88, "final_state": -0.42}, "size_check_eV": 0.14}], "near_atoms_angstrom": {"Si211": [0.67, -1.59, -0.66], "O273": [-1.1, 1.63, 0.19], "O238": [1.94, 0.89, 0.11], "O234": [1.11, -1.8, 0.85], "O282": [-0.81, -2.08, -0.89], "Si205": [-1.08, 1.64, -1.42], "N189": [1.47, -0.76, -1.87], "Si195": [1.86, 0.93, -1.47], "N186": [-1.63, 0.15, -2.08], "O231": [1.27, 0.2, 2.42], "Si218": [0.59, -1.27, 2.38], "Si210": [-2.19, -1.24, -1.28], "N185": [0.52, 1.91, -2.02], "O246": [-1.01, -1.51, 2.36], "Si190": [2.27, 1.23, 1.65], "O226": [-2.96, -0.81, 0.03], "Si209": [-1.09, 2.6, 1.52], "O251": [-2.27, 2.85, -2.05]}, "PBEsol's initial-state changes of the near atoms' lines, with no hole, eV": {"Si211 2p": 2.19, "O273 1s": 1.62, "O238 1s": 1.33, "O234 1s": 2.01, "O282 1s": 1.77, "Si205 2p": 1.97, "N189 1s": 1.76, "Si195 2p": 1.22, "N186 1s": 1.22, "O231 1s": 1.13, "Si218 2p": 1.17, "Si210 2p": 1.12, "N185 1s": 1.13, "O246 1s": 1.08, "Si190 2p": 1.02, "O226 1s": 0.94, "Si209 2p": 1.12}}, {"charge": "0", "net_spin_moment_mu_B": 0, "place": "3.0 Å into the amorphous SiO₂ from interface 1", "new_bonds_angstrom": {"Si205–Si211": 2.32}, "atoms_with_a_hole": [{"atom": "Si211", "which": "1.5 Å from the defect's centre", "place": "2.4 Å into the amorphous SiO₂ from interface 1", "bonds_angstrom": {"O234": 1.651, "O282": 1.665, "N189": 1.768, "Si205": 2.317}, "iao_charge": 1.28, "Si 2p shift, eV": {"HSE06": 1.24, "r²SCAN": 1.24, "PBEsol": 1.15}, "parts_of_PBEsol's_shift_eV": {"initial_state": 0.49, "final_state": 0.66}, "change_eV": {"HSE06": -0.97, "r²SCAN": -1.01, "PBEsol": -0.89}, "parts_of_PBEsol's_change_eV": {"initial_state": -0.53, "final_state": -0.36}, "size_check_eV": 0.01}, {"atom": "Si205", "which": "1.4 Å from the defect's centre", "place": "2.0 Å into the amorphous SiO₂ from interface 1", "bonds_angstrom": {"O273": 1.619, "N186": 1.75, "N185": 1.756, "Si211": 2.317}, "iao_charge": 1.19, "Si 2p shift, eV": {"HSE06": 0.95, "r²SCAN": 0.95, "PBEsol": 0.86}, "parts_of_PBEsol's_shift_eV": {"initial_state": 0.29, "final_state": 0.57}, "change_eV": {"HSE06": -0.88, "r²SCAN": -0.91, "PBEsol": -0.82}, "parts_of_PBEsol's_change_eV": {"initial_state": -0.48, "final_state": -0.34}, "size_check_eV": 0.01}, {"atom": "O251", "which": "4.5 Å from the defect's centre", "place": "0.9 Å into the amorphous SiO₂ from interface 1", "bonds_angstrom": {"Si199": 1.643, "Si180": 1.667}, "bond_angles_degrees": [122], "iao_charge": -0.9, "O 1s shift, eV": {"HSE06": -0.67, "r²SCAN": -0.67, "PBEsol": -0.7}, "parts_of_PBEsol's_shift_eV": {"initial_state": 0.1, "final_state": -0.8}, "change_eV": {"HSE06": -0.02, "r²SCAN": -0.02, "PBEsol": -0.03}, "parts_of_PBEsol's_change_eV": {"initial_state": -0.04, "final_state": 0.01}, "size_check_eV": 0.0}], "near_atoms_angstrom": {"Si205": [-0.48, -0.99], "Si211": [0.5, -1.24, -0.61], "O273": [-1.03, 1.61, 0.31], "O234": [1.03, -1.81, 0.85], "O238": [2.43, 0.74, 0.09], "O282": [-0.79, -2.21, -1.02], "N186": [-1.65, 0.08, -2.05], "N185": [0.74, 1.7, -1.92], "Si218": [0.58, -1.23, 2.31], "N189": [1.66, -0.91, -1.9], "O231": [1.28, 0.26, 2.36], "Si195": [2.14, 0.73, -1.48], "Si210": [-2.18, -1.38, -1.31], "O246": [-1.04, -1.43, 2.41], "O226": [-2.93, -0.94, 0.03], "Si190": [2.38, 1.2, 1.62], "Si209": [-1.09, 2.63, 1.55], "O251": [-2.58, 3.06, -2.12]}, "PBEsol's initial-state changes of the near atoms' lines, with no hole, eV": {"Si205 2p": -0.48, "Si211 2p": -0.53, "O273 1s": 0.1, "O234 1s": 0.02, "O238 1s": 0.24, "O282 1s": -0.12, "N186 1s": -0.03, "N185 1s": -0.13, "Si218 2p": -0.01, "N189 1s": -0.17, "O231 1s": 0.14, "Si195 2p": -0.08, "Si210 2p": -0.1, "O246 1s": 0.1, "O226 1s": 0.02, "Si190 2p": 0.12, "Si209 2p": 0.03}}], "agreement_of_the_functionals_on_the_changes": {"margin": 0.1, "all methods": {"on_each_atom's_sign": {"agree": 4, "disagree": 0, "too_close_to_tell": 1}, "on_each_pair's_order": {"agree": 9, "disagree": 0, "too_close_to_tell": 1}}, "r²SCAN against HSE06": {"on_each_atom's_sign": {"agree": 4, "disagree": 0, "too_close_to_tell": 1}, "on_each_pair's_order": {"agree": 9, "disagree": 0, "too_close_to_tell": 1}, "mean_difference": -0.032, "mean_absolute_difference_as_percent_of_the_mean_size": 2.5, "mean_absolute_difference_in_changes_between_atoms_as_percent_of_their_mean_size": 1.1}, "PBEsol against HSE06": {"on_each_atom's_sign": {"agree": 4, "disagree": 0, "too_close_to_tell": 1}, "on_each_pair's_order": {"agree": 9, "disagree": 0, "too_close_to_tell": 1}, "mean_difference": -0.056, "mean_absolute_difference_as_percent_of_the_mean_size": 8.6, "mean_absolute_difference_in_changes_between_atoms_as_percent_of_their_mean_size": 8.3}}, "median minutes for one hole on 32 CPUs, with each functional starting from the last one's orbitals": {"PBEsol": 3.2, "r²SCAN": 3.9, "HSE06": 20.4}, "run_times": ["single points of the ground state in VASP, in PBEsol, then r²SCAN, then HSE06, 3 runs (282 to 283 atoms): 2,424 to 3,020 s each on 32 vCPUs (AMD EPYC, Intel Xeon).", "single points with a core hole in VASP, in PBEsol, then r²SCAN, then HSE06, 16 runs (282 to 283 atoms): 1,153 to 3,682 s each on 32 vCPUs (AMD EPYC, Intel Xeon).", "single points with a core hole in VASP, in PBEsol, then r²SCAN (282 atoms): 2,196 s on 32 vCPUs (Intel Xeon)."]}